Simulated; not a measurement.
{"formula": "Y5Al2Se2", "space_group": "Cmce", "property": "relaxed structure and formation energy", "method": {"name": "r²SCAN", "program": "dft", "known_error": "On compounds other than oxides and halides in our tests, it missed measured formation enthalpies by 0.06 eV per atom and volumes by 1.6% on average. Its competing phases and elements may have used any of our builds. Put on one zero, their energies agreed within 0.13 meV per atom in nine of ten, but about one magnetic run in fifty ended in another state."}, "notes": ["A learned potential took the relaxation's first steps, and DFT finished it. No distortion of lower symmetry was looked for, except any that an order of spins or orbitals brings, so the crystal may be unstable against one.", "The hull is built from a list of measured and predicted phases of these elements, in the same method. Most of those were relaxed by a learned potential and then loosely by DFT, which in a few left the potential's cell as it was.", "In our tests the cohesive energies of 22 transition metals missed by 0.4 eV per atom on average, and a compound carries its elements' errors in proportion.", "The states at the Fermi level are averaged over about 0.1 eV.", "A label such as Y1 counts that element's sites, in the structure's order.", "The formation energy is relative to hcp Y (ferromagnetic in r²SCAN, unlike the real metal; the moments lower that metal by about 40 meV per Y atom), fcc Al and trigonal Se.", "Our list of phases has no other structure of this formula, so none was compared."], "caution": "Some of these results are doubtful; see the notes after them.", "structure": {"cell": {"a": 14.926, "b": 7.78, "c": 7.779}, "sites": [["Y", "4a", 0, 0, 0], ["Y", "16g", 0.138, 0.17, 0.3346], ["Al", "8f", 0, 0.1224, 0.6213], ["Se", "8d", 0.2008, 0, 0]], "relaxed_in": "r²SCAN", "before_relaxation": {"source": "a calculated one from the Alexandria database", "space_group": "Cmce", "cell": {"a": 14.99, "b": 7.727, "c": 7.766}, "sites": [["Y", "4a", 0, 0, 0], ["Y", "16g", 0.1396, 0.1697, 0.3365], ["Al", "8f", 0, 0.1231, 0.6215], ["Se", "8d", 0.1988, 0, 0]]}}, "values": {"formation_energy_eV_per_atom": -1.084, "energy_above_hull_meV_per_atom": 68, "cohesive_energy_eV_per_atom": 4.73, "band_gap_eV": 0.0, "states_at_fermi_level_per_eV_per_atom": 0.61, "unenhanced_sommerfeld_coefficient_mJ_per_K2_per_mol_of_atoms": 1.45, "density_g_per_cm3": 4.83, "volume_Å3_per_atom": 25.09, "magnetic_order": "ferromagnetic", "kind_of_order_is_decided_in_this_method": true, "net_moment_μB_per_formula_unit": 2.82, "dimensions_of_bonding": 3, "is_polar": false, "nearest_neighbours_Å": {"Al–Al": 2.68, "Y–Se": 3.0}, "neighbours": {"Y1": "2 Se at 3.00 Å, 4 Al (2 at 3.09 and 2 at 3.10 Å) and 8 Y (4 at 3.53 and 4 at 3.57 Å)", "Y2": "3 Se (1 at 3.02, 1 at 3.03 and 1 at 3.07 Å), 3 Al (1 at 3.06, 1 at 3.09 and 1 at 3.10 Å) and 4 Y at 3.53 to 3.69 Å", "Al": "1 Al at 2.68 Å and 8 Y (2 at 3.06, 3 at 3.09 and 3 at 3.10 Å)", "Se": "7 Y at 3.00 to 3.07 Å"}, "lowest_mixture_of_other_formulas": [{"formula": "Y2AlSe", "space_group": "Cmcm", "share_of_atoms": 0.889, "formation_energy_eV_per_atom": -1.295, "structure_is_from": "Alexandria"}, {"formula": "Y", "share_of_atoms": 0.111}], "energy_above_that_mixture_meV_per_atom": 68}, "notes_on_the_results": {"notes": ["Through its 2 Se, Y1 shares corners with 12 Y (Y–Se–Y 72 to 143°). Through its 3 Se, Y2 shares edges with 2 Y, and corners with 14 Y (Y–Se–Y 72 to 144°). That count leaves out Al.", "DFT often gives a metal weak moments that the real one lacks, so this one's may not be real."]}, "run_times": {"relaxation_and_ground_state": ["The learned potential PET-MAD, first guess at the structure, which DFT may not use (18 atoms): 12 s on 4 vCPUs (Intel Xeon).", "r²SCAN single point, 2 runs (18 atoms): 22 s (90 k-points, light settings) and 27 s (3×3×3 k-mesh, spin-polarised) on 4 vCPUs (Intel Xeon).", "r²SCAN single point, 11 runs: from 15 s (18 atoms, 96 k-points, spin-polarised, light settings) to 85 s (36 atoms, 48 k-points, spin-polarised, light settings) on 16 vCPUs, summing to 6.5 min.", "r²SCAN relaxation, 2 runs (18 atoms, 90 k-points, 5 steps): 23 s and 38 s (spin-polarised) on 16 vCPUs (AMD EPYC).", "r²SCAN single point (18 atoms, 90 k-points, spin-polarised, light settings): 94 s on 16 vCPUs (AMD EPYC).", "r²SCAN single point with band energies, 4 runs (18 atoms, 200 k-points, spin-polarised): from 33 s (bands at 51 k-points) to 68 s (bands at 95 k-points) on 16 vCPUs (AMD EPYC), summing to 3.2 min.", "Together these used 3.3 vCPU-hours."]}}